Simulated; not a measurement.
{"fragment": "Al(acac)Cl", "formula": "AlC5H7O2Cl", "abbreviations": {"acac": "acetylacetonate, C5H7O2"}, "face": "θ-CuAl₂(001)", "about": "Part of a network of reactions for the thermal atomic layer deposition of CuAl2 on itself. The slab was cut from the crystal at rev-vdW-DF2's lattice (a = 6.044, c = 4.870 Å), and is 7.1 Å thick, with its lowest 55% of atoms held and Al outermost. In rev-vdW-DF2 it had the lowest surface energy of 29 endings of 9 low-index faces that aren't polar, each in its smallest cell, at chemical potentials midway between those of the film's equilibria with its two neighbouring solids. In rev-vdW-DF2's tests of this slab with Cl, CO and an adatom, a finer k-mesh than the energies' moved an energy of adsorption by up to 0.07 eV (5.8%), a wider cell (where the site was the same) by 0.02 eV (1.8%), and more held layers by 0.10 eV (8.0%), where the percentages are of those energies' mean size. The film is taken to be this form of the crystal, though it may grow in another, or be amorphous.", "method": "Plane-wave PAW DFT. rev-vdW-DF2 made the structures and vibrations, from starts that learned potentials proposed, and r²SCAN+rVV10, optB88-vdW and RPBE are single points on those structures. optB88-vdW is close kin to rev-vdW-DF2, so their agreement shows little, and RPBE has no dispersion, so it binds large fragments too weakly. A star marks what is adsorbed. Each fragment is alone in its cell on a clean face, where a film that grows is crowded and rough. Energies are electronic, with no zero-point energy unless they say so. The slab is Al64Cu24, with its lowest 48 atoms held, in a cell of 1.46 nm² by 25 Å, with a dipole correction. Its k-mesh is 3×3 for structures and 3×3 for energies, which are extrapolated from a Gaussian smearing of 0.2 eV. Each energy had a search for lower electronic states. rev-vdW-DF2's also tested for a magnet, and the other methods have spin only where it found one. Free molecules and solids were relaxed in rev-vdW-DF2 too, in cells and meshes of their own, and each method has one cutoff for them and the slab. Atoms count as bonded within 1.22 times the sum of their covalent radii plus 0.1 Å, and hollows of different stacking aren't told apart. Wavenumbers are with the slab held still, so by the reduced mass the stretch of a bond to one of its atoms is too low, by up to about half where that atom is much the lighter.", "search": "The learned potential PET-MAD relaxed 112 starts, which were made by docking it at random sites. It then tried 96 changes to the lowest. Another learned potential relaxed 144 more starts. DFT relaxed 5 of the proposed structures.", "known_errors": ["Against 9 binding energies of H, O and small molecules on Ru, Rh and Ir, derived from measurements, the mean absolute error was 0.33 eV (29% of the mean size) in rev-vdW-DF2, 0.49 (43%) in r²SCAN+rVV10, 0.33 (29%) in optB88-vdW and 0.29 (25%) in RPBE. In rev-vdW-DF2, all of them were too strong. RPBE's error is mostly that of NH₃ and two alkanes, which it binds too weakly or not at all. In rev-vdW-DF2, 7 differences between them of over 0.2 eV (0.61 on average) were 25% off, and 100% had the right sign. So rev-vdW-DF2 missed our pass mark (0.2 eV and 25%, with differences under 50% off and 85% right in sign). Trends between faces are barely tested. No measured case had a halogen, a precursor or a large ligand, or was on Mo or a compound.", "In all 26 whole reactions that were checked against tabulated enthalpies (of metal halides, carbonyls and RuO₄), all four methods put the way from the gaseous precursor to the film too far uphill, by a mean 1.6 to 1.9 eV a molecule (47% to 57% of the mean size). Their spread doesn't show this error, and how it's shared among the steps is unknown.", "A random 75 early fragments were searched again, about three times as hard and from another seed. In rev-vdW-DF2 that found a state over 0.1 eV lower (3% of a mean formation energy) in 6 of them, by at most 0.8 eV. The larger ones among them had had about 50 to 65 starts on PET-MAD, where later ones have 112."], "first_starts_that_became_something_else_on_PET-MAD": {"Al(acac)* + Cl*": 5, "Al(cyclo[C(CH3)(O)C(CH3)(O)CH])Cl*": 2, "AlO(CH3CCC(CH3)O)Cl* + H*": 1}, "formation_energy_eV": {"reaction": "Al(solid) + 5 CH4(g) + 2 H2O(g) + HCl(g) → Al(acac)Cl* + 9 H2(g)", "rev-vdW-DF2": 0.63, "r²SCAN+rVV10": 1.1, "optB88-vdW": 0.05, "RPBE": 3.07, "range": "3.02 eV, 249% of their mean size (1.05 eV without RPBE)", "signs": "agree"}, "in_rev-vdW-DF2": {"bonded": "Al to 3 Al; O to 1 Al (×2); C to 1 Al", "bonds_to_the_slab_Å": {"Al1–Al(s)": [2.57, 3.05, 3.07], "O7–Al(s)": [1.86], "C10–Al(s)": [2.1], "O15–Al(s)": [1.85]}, "own_bonds_Å": {"C2–C6": 1.49, "Al1–O7": 1.88, "C6–O7": 1.42, "C6–C8": 1.34, "C8–C10": 1.48, "C10–C11": 1.52, "Al1–O15": 1.86, "C10–O15": 1.52, "Al1–Cl16": 2.13}, "bader_charge_e": -2.07, "bader_charges_e": {"Al1": 1.35, "C2": 0.04, "C6": 0.37, "O7": -1.46, "C8": -0.04, "C10": -0.17, "C11": 0.03, "O15": -1.44, "Cl16": -0.83}, "work_function_eV": {"clean": 4.06, "with_it": 4.26}, "largest_move_of_a_slab_atom_Å": 0.79, "poses_and_their_eV_above_it_on_the_structures_mesh": [["Al to 3 Al; O to 1 Al (×2); C to 1 Al", 0.0], ["Al to 3 Al; C to 1 Al; O to 1 Al (×2)", 0.04], ["Al to 3 Al and 1 Cu; O to 1 Al (×2); C to 1 Al", 0.31], ["Al to 2 Al; C to 1 Al (×2); O to 1 Al", 0.32], ["Al to 4 Al and 1 Cu; C to 1 Al (×2); O to 1 Al; Cl to 1 Al", 0.64]], "structure_Å": "Al1 0.00 0.00 2.38; C2 -0.55 -3.58 3.78; H3 0.08 -4.25 4.38; H4 -1.22 -4.19 3.16; H5 -1.18 -2.99 4.46; C6 0.28 -2.68 2.95; O7 -0.48 -1.80 2.13; C8 1.62 -2.56 2.95; H9 2.18 -3.22 3.61; C10 2.46 -1.64 2.14; C11 3.71 -1.24 2.90; H12 4.30 -2.13 3.18; H13 4.36 -0.59 2.29; H14 3.45 -0.69 3.82; O15 1.73 -0.36 1.79; Cl16 -0.06 0.43 4.47; Al(s) -1.07 1.17 0.36; Al(s) -0.62 -2.15 0.30; Al(s) 2.07 0.42 0.15; Al(s) 2.83 -2.63 0.32"}, "notes_on_the_results": {"doubts": ["It moves an atom of the slab by 0.79 Å, so it doesn't simply lie on the face as that was cut."]}, "run_times": ["a search for a fragment's poses with the learned potential PET-MAD (104 atoms): 632 s on 16 vCPUs (AMD EPYC).", "relaxations with a learned potential, and not DFT (104 atoms): 30 s on one shared H100.", "rev-vdW-DF2 relaxation of a slab, 6 runs (88 to 104 atoms): 45 to 247 s each on 16 vCPUs (AMD EPYC).", "rev-vdW-DF2 single point on a slab, with a search for lower electronic states, 3 runs (88 to 104 atoms): 29 to 376 s each on 16 vCPUs (AMD EPYC).", "r²SCAN+rVV10 single point on a slab, with a search for lower electronic states, 2 runs (88 to 104 atoms): 112 to 207 s each on 16 vCPUs (AMD EPYC).", "optB88-vdW single point on a slab, with a search for lower electronic states, 2 runs (88 to 104 atoms): 32 to 66 s each on 16 vCPUs (AMD EPYC).", "RPBE single point on a slab, with a search for lower electronic states, 2 runs (88 to 104 atoms): 34 to 62 s each on 16 vCPUs (AMD EPYC).", "rev-vdW-DF2 force constants of an adsorbate by finite differences in the DFT code, 3 runs (104 atoms): 941 to 1,188 s each on 16 vCPUs (AMD EPYC)."]}